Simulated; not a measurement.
{"formula": "Sr2MgRhO5", "space_group": "Cmc2_1", "property": "band gap", "method": {"name": "HSE06, without phonons or spin–orbit coupling", "program": "dft", "known_error": "In our one test on a magnet of a 4d or 5d metal HSE06's gap was about 2 eV wider than the measured one, and in 44 magnetic insulators of 3d metals it missed by 0.7 eV on average."}, "notes": ["The least direct gap is taken within one spin.", "HSE06's band edges were sought on its k-mesh, at points where the ground state's bands lie at or near their edges, and where its own levels pointed to a narrower gap. So a place that symmetry doesn't fix is usually taken from those bands, and is only rough.", "An atomic sphere holds only a third to three quarters of a 4d or 5d ion's spin.", "Coordinates of k are in the reciprocal axes of the conventional cell.", "The remaining notes are on the crystal's structure and ground state.", "r²SCAN can choose the wrong magnetic order, or give one to a crystal that really has none."], "caution": "Some of these results are doubtful; see the notes after them.", "structure": {"cell": {"a": 3.297, "b": 14.074, "c": 9.905}, "sites": [["Sr", "4a", 0, 0.1187, 0], ["Sr", "4a", 0, 0.126, 0.4269], ["Mg", "4a", 0, 0.4834, 0.2345], ["Rh", "4a", 0, 0.221, 0.706], ["O", "4a", 0, 0.0786, 0.6865], ["O", "4a", 0, 0.281, 0.0818], ["O", "4a", 0, 0.2886, 0.3297], ["O", "4a", 0, 0.368, 0.7085], ["O", "4a", 0, 0.4977, 0.4321]], "relaxed_in": "r²SCAN", "starting_structure": "a calculated one from the Alexandria database"}, "values": {"band_gap_eV": 1.58, "gap_type": "indirect", "valence_top_at": "near k = (0.24, 0.03, 0.37)", "conduction_bottom_at": "near k = (0.22, 0.92, 0.33)", "least_direct_gap_eV": 1.61, "least_direct_gap_at": "near k = (0.22, 0.92, 0.33)", "sizes_of_the_largest_moments_within_atomic_spheres_μB": {"Rh": 0.57, "O": 0.1}}, "ground_state": {"method": "r²SCAN", "program": "dft", "energy_above_hull_meV_per_atom": 105, "band_gap_eV": 0.23, "magnetic_order": "ferromagnetic", "kind_of_order_is_decided_in_this_method": false}, "notes_on_the_results": {"notes": ["Both edges belong to the minority spin.", "HSE06 can hold up moments and open a false gap in a compound of a 4d or 5d metal that is really a metal, as many ruthenates and molybdates are.", "The remaining notes are on the crystal's structure and ground state.", "The magnetic order is undecided, since the lowest states are too close to rank with confidence.", "The gap depends on the order: in r²SCAN and on the same k-points, another state, with opposed spins and no net moment, has a gap that is 0.10 eV wider.", "A distortion to a lower symmetry strains the crystal by up to 0.4% and shifts atoms by up to 0.03 Å, which is averaged out in the structure that is given.", "The ground state leaves out spin–orbit coupling, which is strong on Rh, and can change or remove the moments, and with them the order and any gap."]}, "run_times": {"this_property": ["HSE06 single point with band energies, 3 runs (18 atoms, 36 k-points, spin-polarised): from 90 s (bands at 10 k-points) to 1.7 min (bands at 14 k-points) on 16 vCPUs (AMD EPYC), summing to 4.7 min."]}}